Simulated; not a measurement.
{"formula": "RbInBr2", "space_group": "P4/mmm", "property": "relaxed structure and formation energy", "method": {"name": "r²SCAN+rVV10", "program": "dft"}, "notes": ["A learned potential took the relaxation's first steps, and DFT finished it. No distortion of lower symmetry was looked for, except any that an order of spins or orbitals brings, so the crystal may be unstable against one.", "The hull is built from a list of measured and predicted phases of these elements, in the same method. Most of those were relaxed by a learned potential and then loosely by DFT, which in a few left the potential's cell as it was.", "A label such as Br1 counts that element's sites, in the structure's order.", "The formation energy is relative to bcc Rb, fcc In and solid Br₂.", "Our list of phases has no other structure of this formula, so none was compared.", "The gap of a halide in r²SCAN+rVV10 is typically 25 to 35% too narrow, by our tests."], "values": {"formation_energy_eV_per_atom": -1.323, "energy_above_hull_meV_per_atom": 51, "cohesive_energy_eV_per_atom": 2.93, "band_gap_eV": 1.88, "gap_is_direct": true, "least_direct_gap_eV": 1.88, "density_g_per_cm3": 4.0, "volume_Å3_per_atom": 37.39, "magnetic_order": "none", "dimensions_of_bonding": 3, "is_polar": false, "nearest_neighbours_Å": {"In–Br": 3.34, "Rb–Br": 3.34}, "neighbours": {"Rb": "6 Br (2 at 3.34 and 4 at 3.35 Å) [RbBr₆ octahedron]", "In": "6 Br (2 at 3.34 and 4 at 3.35 Å) [InBr₆ octahedron]", "Br1": "2 Rb at 3.34 Å and 4 In at 3.35 Å", "Br2": "2 In at 3.34 Å and 4 Rb at 3.35 Å"}, "lowest_mixture_of_other_formulas": [{"formula": "Rb3InBr6", "space_group": "Pnma", "share_of_atoms": 0.833, "formation_energy_eV_per_atom": -1.648, "structure_is_by_analogy": true}, {"formula": "In", "share_of_atoms": 0.167}], "energy_above_that_mixture_meV_per_atom": 51}, "structure": {"cell": {"a": 4.733, "c": 6.676}, "sites": [["Rb", "1a", 0, 0, 0], ["In", "1d", 0.5, 0.5, 0.5], ["Br", "1b", 0, 0, 0.5], ["Br", "1c", 0.5, 0.5, 0]], "relaxed_in": "r²SCAN+rVV10", "before_relaxation": {"source": "a calculated one from the Open Quantum Materials Database", "space_group": "P4/mmm", "cell": {"a": 4.805, "c": 6.777}, "sites": [["Rb", "1a", 0, 0, 0], ["In", "1d", 0.5, 0.5, 0.5], ["Br", "1b", 0, 0, 0.5], ["Br", "1c", 0.5, 0.5, 0]]}}, "notes_on_the_results": {"notes": ["Through its 6 Br, In shares edges with 4 In, and corners with 6 In (In–Br–In 180°). That count leaves out Rb.", "The relaxed crystal is itself among the listed phases, one from OQMD.", "No moments survive from a start with parallel spins.", "The band gap is direct, at R."], "on_the_method": {"known_error": "On compounds with a large volume per atom in our tests, it missed measured formation enthalpies by 0.06 eV per atom and volumes by 1.7% on average. Its competing phases and elements may have used any of our builds. Put on one zero, their energies agreed within 0.13 meV per atom in nine of ten, but about one magnetic run in fifty ended in another state."}}, "run_times": {"relaxation_and_ground_state": ["The learned potential PET-MAD, first guess at the structure, which DFT may not use (4 atoms): 9 s on 4 vCPUs (Intel Xeon).", "r²SCAN+rVV10 single point (4 atoms, 64 k-points, spin-polarised): 10 s on 4 vCPUs (Intel Xeon).", "r²SCAN+rVV10 relaxation, 2 runs (4 atoms): 15 s (256 k-points, 4 steps) and 16 s (64 k-points, 5 steps) on 4 vCPUs (Intel Xeon).", "r²SCAN+rVV10 single point with band energies, 2 runs (4 atoms, 64 k-points): 7 s (bands at 13 k-points) and 9 s (bands at 61 k-points) on 4 vCPUs (Intel Xeon).", "Together these used 4.4 vCPU-minutes."]}}